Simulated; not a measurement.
{"formula": "V2CrFe", "space_group": "Fm-3m", "property": "relaxed structure and formation energy", "method": {"name": "r²SCAN", "program": "dft", "known_error": "On magnetic metals in our tests, it missed measured formation enthalpies by 0.08 eV per atom and volumes by 2% on average. Its competing phases and elements may have used any of our builds. Put on one zero, their energies agreed within 0.13 meV per atom in nine of ten, but about one magnetic run in fifty ended in another state."}, "notes": ["A learned potential took the relaxation's first steps, and DFT finished it. No distortion of lower symmetry was looked for, except any that an order of spins or orbitals brings, so the crystal may be unstable against one.", "The hull is built from a list of measured and predicted phases of these elements, in the same method. Most of those were relaxed by a learned potential and then loosely by DFT, which in a few left the potential's cell as it was.", "In our tests the cohesive energies of 22 transition metals missed by 0.4 eV per atom on average, and a compound carries its elements' errors in proportion.", "The states at the Fermi level are averaged over about 0.1 eV.", "The formation energy is relative to bcc V, antiferromagnetic bcc Cr and ferromagnetic bcc Fe.", "Our list of phases has no other structure of this formula, so none was compared.", "The relaxed crystal is itself among the listed phases, one from the Materials Project.", "r²SCAN puts the magnetic metals Cr, Fe and Co too low in energy beside many of their compounds, so one that has been made can seem unstable, most of all where that element is among its competing phases. In our tests, the formation energies of CoSb, Co₂P, Zr₂Co, HfCo₂, FeGe, FeSi and Cr₃Si lay about 0.1 to 0.2 eV per atom above measured ones, but those of Pt's alloys with Cr or Fe (CrPt₃, FePt, FePt₃ and Fe₃Pt) lay about as far below.", "r²SCAN can give a metal moments that are too large, or that the real one lacks, and can choose the wrong order."], "structure": {"cell": {"a": 5.881}, "sites": [["V", "8c", 0.25, 0.25, 0.25], ["Cr", "4a", 0, 0, 0], ["Fe", "4b", 0.5, 0.5, 0.5]], "relaxed_in": "r²SCAN", "before_relaxation": {"source": "a calculated one from the Open Quantum Materials Database", "space_group": "Fm-3m", "cell": {"a": 5.734}, "sites": [["V", "8c", 0.25, 0.25, 0.25], ["Cr", "4a", 0, 0, 0], ["Fe", "4b", 0.5, 0.5, 0.5]]}}, "values": {"formation_energy_eV_per_atom": -0.062, "energy_above_hull_meV_per_atom": 8, "cohesive_energy_eV_per_atom": 4.44, "band_gap_eV": 0.0, "states_at_fermi_level_per_eV_per_atom": 0.51, "unenhanced_sommerfeld_coefficient_mJ_per_K2_per_mol_of_atoms": 1.2, "density_g_per_cm3": 6.85, "volume_Å3_per_atom": 12.71, "magnetic_order": "ferrimagnetic", "kind_of_order_is_decided_in_this_method": true, "net_moment_μB_per_formula_unit": 0.58, "dimensions_of_bonding": 3, "is_polar": false, "nearest_neighbours_Å": {"V–Cr": 2.55, "V–Fe": 2.55}, "neighbours": {"V": "4 Fe at 2.55 Å, 4 Cr at 2.55 Å and 6 V at 2.94 Å", "Cr": "8 V at 2.55 Å and 6 Fe at 2.94 Å", "Fe": "8 V at 2.55 Å and 6 Cr at 2.94 Å"}, "lowest_mixture_of_other_formulas": [{"formula": "V3Cr2Fe", "space_group": "P4/mmm", "share_of_atoms": 0.75, "formation_energy_eV_per_atom": -0.057, "structure_is_from": "Alexandria"}, {"formula": "VFe2", "space_group": "I4/mmm", "share_of_atoms": 0.15, "formation_energy_eV_per_atom": -0.127, "structure_is_by_analogy": true}, {"formula": "V3Fe", "space_group": "P4/mmm", "share_of_atoms": 0.1, "formation_energy_eV_per_atom": -0.085, "structure_is_by_analogy": true}], "energy_above_that_mixture_meV_per_atom": 8}, "run_times": {"relaxation_and_ground_state": ["The learned potential PET-OMat, first guess at the structure, which DFT may not use (4 atoms): 10 s on 4 vCPUs (Intel Xeon).", "r²SCAN single point, 2 runs (4 atoms, spin-polarised): 7 s (6×6×6 k-mesh) and 10 s (9×9×9 k-mesh, light settings) on 4 vCPUs (AMD EPYC).", "r²SCAN relaxation, 3 runs (4 atoms): from 7 s (9×9×9 k-mesh, 5 steps) to 16 s (16×16×16 k-mesh, 5 steps) on 4 vCPUs (AMD EPYC), summing to 35 s.", "r²SCAN relaxation (4 atoms, 16×16×16 k-mesh, spin-polarised, 4 steps): 9 s on 16 vCPUs (AMD EPYC).", "r²SCAN single point, 16 runs (light settings): from 5 s (4 atoms, 1,024 k-points) to 22 s (8 atoms, 512 k-points, spin-polarised) on 4 vCPUs (AMD EPYC), summing to 2.9 min.", "r²SCAN relaxation, 2 runs (8 atoms, 392 k-points, spin-polarised, 5 steps): 81 to 82 s each on 16 vCPUs (AMD EPYC).", "r²SCAN single point with band energies (4 atoms, 16×16×16 k-mesh, bands at 145 k-points, spin-polarised): 16 s on 4 vCPUs (AMD EPYC).", "Together these used 63 vCPU-minutes."]}}